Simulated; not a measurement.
{"formula": "CaRuSn2", "space_group": "Cmcm", "property": "optical response and colour of a metal", "method": {"name": "r²SCAN", "program": "dft", "known_error": "In our tests on 21 metals, its reflectance near 633 nm missed the measured one by 4 percentage points in the median, but by 19 to 28 in copper, TiN and AuAl₂, and in an earlier test by 38 in VN."}, "notes": ["The spectrum is that of independent particles, without local fields or spin–orbit coupling. The free electrons' damping isn't calculated, but taken as 0.1 eV. The transitions between bands are smeared by 0.1 eV, and their lifetimes, which would smooth peaks and dips, are left out.", "A reflectance is a flat surface's at normal incidence, and the colour is that of its mirror reflection in daylight. They and ε are means over polarisations. The film is free-standing and has that mean ε, and the sunlight is AM1.5G. The sphere is far smaller than the wavelength, and a value for a range is a mean over photon energy.", "The lowest plasmon is taken as the first energy at which ε₁ rises through zero with an ε₂ under 2, or under 5 if that zero is sharp. The strongest peak of energy loss can lie far higher. Over 8 eV ε₁ often grazes zero, so the plasmon can be many eV wide, and another zero could have counted. Its energy hasn't been tested against measurement."], "structure": {"cell": {"a": 4.309, "b": 10.938, "c": 7.585}, "sites": [["Ca", "4c", 0, 0.0641, 0.25], ["Ru", "4c", 0, 0.7878, 0.25], ["Sn", "8f", 0, 0.3519, 0.0476]], "relaxed_in": "r²SCAN", "starting_structure": "a calculated one from the Alexandria database"}, "values": {"unscreened_plasma_energy_of_free_electrons_eV": 4.15, "least_unscreened_plasma_energy_over_polarisations_eV": 2.78, "polarisation_of_plasmon_and_onset": "along a", "lowest_plasmon_eV": 15.09, "interband_onset_eV": null, "reflectance_percent": {"450 nm": 43, "550 nm": 42, "633 nm": 45, "650 nm": 45}, "permittivity_at_633_nm": {"ε1": 2.0, "ε2": 13}, "interband_ε2": {"0.5 eV": 46, "0.75 eV": 26, "1 eV": 20, "1.25 eV": 20, "1.5 eV": 17, "2 eV": 13, "3 eV": 12, "5 eV": 8.4}, "colour_CIELAB": {"L*": 72, "a*": 2, "b*": 0, "C*": 2}, "sunlight_absorbed_by_an_opaque_piece_percent": 47, "daylight_through_a_10_nm_film_percent": 34, "width_of_hyperbolic_range_eV": 0.0, "absorption_of_a_small_sphere_in_water_um2_per_um3": {"400 to 700 nm": 17, "700 to 1350 nm": 7.2}, "mean_interband_ε2_from_800_to_2500_nm": 24}, "ground_state": {"method": "r²SCAN", "program": "dft", "energy_above_hull_meV_per_atom": 14, "magnetic_order": "none"}, "notes_on_the_results": {"notes": ["The free electrons' plasma energy is 4.15 eV (4.9 along a, 2.8 along b and 4.4 along c). The plasmon is given for light polarised along a, where the crystal conducts best. That polarisation's ε₁ first rises through zero at 1.92 eV, but with an ε₂ of 9.9 that is too damped to count as a plasmon. The lowest zero that is sharp, or has little loss, is the plasmon at 15.09 eV.", "For light polarised along a, the ε₂ of the transitions between bands is already over 1 at 0.3 eV, the lowest energy that is looked at, so no onset is given. A clear window, in which it stays under 1 just above the plasmon, is looked for only where the plasmon lies under 5 eV.", "At 633 nm, depending on the polarisation, it reflects 42% along a, 45% along b and 47% along c, a contrast of 5 points.", "The absorption of a small sphere of it in water has no strong, clear peak between 0.5 and 5 eV, but rises to 54 μm² per μm³ by 5 eV. The sphere's plasmon needs ε₁ near −3.5 and a small ε₂.", "From 3.56 eV to 5.46 eV, ε₁ is negative for one polarisation and positive for another, and that is the widest of several such stretches. But to count as hyperbolic it has to be larger in size than ε₂ in both, and no such range is 0.05 eV wide. Within that stretch it comes nearest at 4.56 eV, where ε is 1.7 + 8.0i along a, 1.2 + 8.3i along b and −2.0 + 7.4i along c."]}, "run_times": {"this_property": ["r²SCAN single point with independent-particle optics (8 atoms, 320 k-points, 80-point k-mesh for the optics, 127 bands, k·p interpolation between the k-points): 84 s on 4 vCPUs (AMD EPYC)."]}}